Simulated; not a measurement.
{"formula": "Nb12Ga3Si", "space_group": "Pmmm", "property": "electric field gradients and quadrupole couplings", "method": {"name": "r²SCAN", "program": "dft", "known_error": "In our tests on 74 crystals, 83 quadrupole couplings of various elements lay typically 10% from the measured ones, and within 25% four times in five, though small ones can be far off."}, "notes": ["The gradients are for atoms at rest. Vzz is the tensor's principal value of largest size. A coupling is the size of eQVzz/h, for the isotope's tabulated quadrupole moment Q (Stone, IAEA, INDC(NDS)-0833, 2021). A site's number counts its element's sites in the structure's order."], "caution": "Some of these results are doubtful; see the notes after them.", "values": {"sites": {"Nb1": {"Vzz_1e21_V_per_m2": 12.8, "asymmetry": 0.13, "isotope": "93Nb", "quadrupole_coupling_size_MHz": 99.3, "highest_NQR_line_MHz": 16.5}, "Nb2": {"Vzz_1e21_V_per_m2": 11.7, "asymmetry": 0.12, "isotope": "93Nb", "quadrupole_coupling_size_MHz": 90.3, "highest_NQR_line_MHz": 15.0}, "Nb3": {"Vzz_1e21_V_per_m2": 11.3, "asymmetry": 0.01, "isotope": "93Nb", "quadrupole_coupling_size_MHz": 87.1, "highest_NQR_line_MHz": 14.5}, "Nb4": {"Vzz_1e21_V_per_m2": 12.1, "asymmetry": 0.17, "isotope": "93Nb", "quadrupole_coupling_size_MHz": 93.4, "highest_NQR_line_MHz": 15.5}, "Nb5": {"Vzz_1e21_V_per_m2": 12.5, "asymmetry": 0.09, "isotope": "93Nb", "quadrupole_coupling_size_MHz": 97.0, "highest_NQR_line_MHz": 16.2}, "Ga1": {"Vzz_1e21_V_per_m2": 1.01, "asymmetry": 0.64, "Vzz_axis": "along c", "isotope": "69Ga", "quadrupole_coupling_size_MHz": 4.16, "highest_NQR_line_MHz": 2.22}, "Ga2": {"Vzz_1e21_V_per_m2": -0.04, "asymmetry": 0.43, "Vzz_axis": "along b", "isotope": "69Ga", "quadrupole_coupling_size_MHz": 0.184, "highest_NQR_line_MHz": 0.095}, "Si": {"Vzz_1e21_V_per_m2": -0.5, "asymmetry": 0.47}}}, "structure": {"cell": {"a": 5.144, "b": 5.142, "c": 10.304}, "sites": [["Nb", "2i", 0.2488, 0, 0], ["Nb", "2j", 0.2558, 0, 0.5], ["Nb", "2r", 0, 0.5, 0.124], ["Nb", "2r", 0, 0.5, 0.3778], ["Nb", "4v", 0.5, 0.2537, 0.2544], ["Ga", "1f", 0.5, 0.5, 0], ["Ga", "2q", 0, 0, 0.2502], ["Si", "1h", 0.5, 0.5, 0.5]], "relaxed_in": "r²SCAN", "starting_structure": "a guess, made by putting other elements into a known structure and scaling its cell"}, "ground_state": {"method": "r²SCAN", "program": "dft", "energy_above_hull_meV_per_atom": 63, "magnetic_order": "none"}, "notes_on_the_results": {"notes": ["At Ga2, a coarser mesh of k-points changes the gradient by 63%.", "By Löwdin's projections, Ga1's p orbital along the axis of Vzz holds 0.83 electrons, and the two across it 0.85 each on average; Ga2's p orbital along the axis of Vzz holds 0.85 electrons, and the two across it 0.85 each on average. These counts move charge from anions to cations, so they compare only between sites with like neighbours, and to about 0.03 electron. In our tests an imbalance of under 0.2 electron followed the gradient poorly.", "At Nb1, Nb2, Nb3, Nb4, Nb5 and Si, a coarser mesh of k-points may change the gradient by up to a quarter, or by 0.04 × 10²¹ V/m² where it is small."]}, "run_times": {"this_property": ["r²SCAN single point with electric field gradients, 2 runs (16 atoms): 10 s (320 k-points) and 14 s (700 k-points) on 16 vCPUs (AMD EPYC).", "r²SCAN single point (16 atoms, 320 k-points): 20 s on 16 vCPUs (Intel Xeon).", "Together these used 12 vCPU-minutes."]}}